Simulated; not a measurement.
{"formula": "BaTb2PdO5", "space_group": "P4/mbm", "property": "band gap", "method": {"name": "HSE06, without phonons or spin–orbit coupling", "program": "our DFT code", "known_error": "We have no test on such crystals, and in our tests on nine compounds of Pd, Pt or Ir without moments, none an oxide, fluoride or chloride, HSE06 missed the measured gap by 0.3 eV on average, either way."}, "notes": ["If this gap lies between the filled and the empty d levels of Pd, excitations within that shell can absorb light far below it.", "HSE06's band edges were sought on its k-mesh, at points where the ground state's bands lie at or near their edges, and where its own levels pointed to a narrower gap. So a place that symmetry doesn't fix is usually taken from those bands, and is only rough.", "Real 4f levels can lie within the gap, and absorb light below it.", "Coordinates of k are in the reciprocal axes of the conventional cell.", "The remaining notes are on the crystal's structure and ground state.", "Tb is calculated as trivalent, with its 4f electrons held in the core, so their moment and levels are left out. Its PAW file is pslibrary's, regenerated with an added f projector that was set by agreement with VASP."], "values": {"band_gap_eV": 3.93, "gap_type": "indirect", "valence_top_at": "Z", "conduction_bottom_at": "near k = (0.32, 0.24, 0.5)", "least_direct_gap_eV": 4.06, "least_direct_gap_at": "near k = (0.2, 0.2, 0.42)"}, "structure": {"cell": {"a": 6.547, "c": 5.864}, "sites": [["Ba", "2a", 0, 0, 0], ["Tb", "4h", 0.1729, 0.6729, 0.5], ["Pd", "2d", 0, 0.5, 0], ["O", "2b", 0, 0, 0.5], ["O", "8k", 0.3592, 0.8592, 0.2577]], "relaxed_in": "r²SCAN", "starting_structure": "a measured one from the Crystallography Open Database"}, "ground_state": {"method": "r²SCAN", "program": "our DFT code", "energy_above_hull_meV_per_atom": 0, "band_gap_eV": 2.55, "magnetic_order_without_4f_moments": "none"}, "run_times": {"this_property": ["Our DFT code, HSE06 single point with band energies (18 atoms, 36 k-points, bands at 7 k-points): 2.9 min on 16 vCPUs (AMD EPYC)."]}}